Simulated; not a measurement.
{"formula": "KSrMoCl6", "space_group": "P-31c", "property": "electric field gradients and quadrupole couplings", "method": {"name": "r²SCAN+U+rVV10 (U = 2.7 eV on Mo)", "program": "dft", "known_error": "In our tests on 74 crystals, none a known magnet or with a U, 83 quadrupole couplings lay typically 10% from the measured ones, but small ones can be far off, and in four salts with nearly degenerate d orbitals Fe's Mössbauer splittings were mostly 1.6 to 3 times too large."}, "notes": ["The gradients are for atoms at rest. Vzz is the tensor's principal value of largest size. A coupling is the size of eQVzz/h, for the isotope's tabulated quadrupole moment Q (Stone, IAEA, INDC(NDS)-0833, 2021).", "The gradients are those of the magnetic state, whose order, uneven filling of the orbitals or slight distortion can give a site a gradient or an asymmetry that the structure's symmetry forbids. Where it makes a site's atoms differ, the largest is given. An NQR line leaves out the hyperfine field of that order, which would split it.", "The remaining notes are on the crystal's structure and ground state.", "r²SCAN+U+rVV10 can choose the wrong magnetic order, or give one to a crystal that really has none."], "caution": "The crystal's structure or ground state is in some doubt; see the notes after the results.", "structure": {"cell": {"a": 7.066, "c": 12.436}, "sites": [["K", "2b", 0, 0, 0], ["Sr", "2c", "1/3", "2/3", 0.25], ["Mo", "2d", "2/3", "1/3", 0.25], ["Cl", "12i", 0.0435, 0.3858, 0.6339]], "relaxed_in": "r²SCAN+U+rVV10 (U = 2.7 eV on Mo)", "starting_structure": "a calculated one from the Alexandria database"}, "values": {"sites": {"K": {"Vzz_1e21_V_per_m2": 0.149, "asymmetry": 0.0, "isotope": "39K", "quadrupole_coupling_size_MHz": 0.217, "highest_NQR_line_MHz": 0.108}, "Sr": {"Vzz_1e21_V_per_m2": 3.66, "asymmetry": 0.0, "isotope": "87Sr", "quadrupole_coupling_size_MHz": 27.0, "highest_NQR_line_MHz": 4.5}, "Mo": {"Vzz_1e21_V_per_m2": -0.26, "asymmetry": 0.0, "isotope": "95Mo", "quadrupole_coupling_size_MHz": 0.14, "highest_NQR_line_MHz": 0.042}, "Cl": {"Vzz_1e21_V_per_m2": 10.3, "asymmetry": 0.38, "Vzz_axis": "towards a neighbouring Mo", "isotope": "35Cl", "quadrupole_coupling_size_MHz": 20.4, "highest_NQR_line_MHz": 10.4}}}, "ground_state": {"method": "r²SCAN+U+rVV10", "program": "dft", "energy_above_hull_meV_per_atom": 42, "magnetic_order": "ferromagnetic", "kind_of_order_is_decided_in_this_method": false}, "notes_on_the_results": {"notes": ["By Löwdin's projections, Cl's p orbital along the axis of Vzz holds 1.73 electrons, and the two across it 1.90 each on average. These counts move charge from anions to cations, so they compare only between sites with like neighbours, and to about 0.03 electron. In our tests an imbalance of under 0.2 electron followed the gradient poorly.", "The remaining notes are on the crystal's structure and ground state.", "The magnetic order is undecided, since the lowest states are too close to rank with confidence. The spins lie 7.1 Å or more apart and hardly couple, so they would be paramagnetic at all but the lowest temperatures.", "The gap depends on the order: in r²SCAN+U+rVV10 and on the same k-points, another state, with opposed spins and no net moment, has a gap that is 0.08 eV wider.", "The gap in r²SCAN+U+rVV10 may be too narrow, but a U on Mo or W can also open a gap in a crystal that is really a metal."]}, "run_times": {"this_property": ["r²SCAN+U+rVV10 single point with electric field gradients (18 atoms, 75 k-points, spin-polarised): 42 s on 16 vCPUs (Intel Xeon).", "r²SCAN+U+rVV10 single point (18 atoms, 75 k-points, spin-polarised): 35 s on 16 vCPUs (Intel Xeon).", "Together these used 21 vCPU-minutes."]}}